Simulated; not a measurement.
{"formula": "SrGeS2", "space_group": "Pmc2_1", "property": "refractive index and optical absorption", "method": {"name": "r²SCAN by independent particles, moved to HSE06's gap, without excitons, local fields, phonons or spin–orbit coupling", "program": "dft", "known_error": "In our tests on 54 crystals with direct gaps over 1.2 eV, it missed the refractive index measured below the gap by 3% on average, while Abbe numbers were about a quarter too high, and absorption near the edge was often only half the measured."}, "notes": ["The onsets share the error of HSE06's gap. In our tests on 150 semiconductors to which it gave 1 to 4 eV, HSE06 missed the measured gap by 0.3 eV on average, and was up to about 1 eV too narrow in ionic ones.", "Coordinates of k are in the reciprocal axes of the conventional cell."], "structure": {"cell": {"a": 4.06, "b": 4.169, "c": 11.109}, "sites": [["Sr", "2a", 0, 0.1999, 0], ["Ge", "2b", 0.5, 0.3764, 0.2337], ["S", "2a", 0, 0.2718, 0.7201], ["S", "2b", 0.5, 0.3023, 0.4368]], "relaxed_in": "r²SCAN", "starting_structure": "a calculated one from the Open Quantum Materials Database"}, "values": {"refractive_index_at_long_wavelengths": 2.82, "electronic_permittivity": 7.94, "refractive_index_at_589_nm": 3.08, "refractive_index_at_589_nm_by_polarisation": {"along a": 3.71, "along b": 2.71, "along c": 2.77}, "birefringence_at_long_wavelengths": 0.527, "birefringence_at_589_nm": 1.007, "abbe_number": null, "onset_of_direct_absorption_at_1_per_μm_eV": 1.41, "onset_above_band_gap_eV": 0.05, "onset_of_direct_absorption_at_10_per_μm_eV": 1.95, "direct_absorption_at_589_nm_per_μm": 15, "efficiency_of_an_ideal_solar_cell_0.5_μm_thick_by_direct_absorption_percent": 31.2}, "ground_state": {"method": "r²SCAN", "program": "dft", "energy_above_hull_meV_per_atom": 68, "magnetic_order": "none"}, "notes_on_the_results": {"notes": ["Every transition is moved up by 0.26 eV, which makes the least direct gap 1.39 eV, as in HSE06. The band gap in HSE06 is 1.36 eV, and without phonons nothing is absorbed between the two.", "The transition across r²SCAN's least direct gap, at a point near k = (0.04, 0.5, 0), is allowed: its Kane energy 2|p|²/m is 1.02 eV, as a mean over polarisations (0.00 along a, 3.1 along b and 0.00 along c).", "Some polarisation reaches 1 per μm at 1.39 eV, and at 1.52 eV all of them do, a spread of 0.13 eV. By axis, it is first reached at 1.44 eV along a, 1.39 eV along b and 1.52 eV along c.", "Up to 8 eV, the mean ε₂, smoothed by 0.1 eV, has peaks of 4.2 at 2.1 eV, 8.7 at 3.5 eV, 7.8 at 5.1 eV and 8.6 at 6.3 eV.", "Light of 589 nm lies above the direct gap, so the index there is the real part of a complex one, which we haven't tested and which can change fast with the wavelength. The mean index doesn't rise from 656 nm to 486, where it is 3.36 and 2.96, so it has no Abbe number.", "Sunlight (AM1.5G) offers 34.5 mA/cm² above the band gap of 1.36 eV, of which a film 500 nm thick on a mirror, with no reflection at its front, absorbs 32.0. With only the radiative loss of a perfect absorber with that gap, a film's efficiency would be 31.2%.", "The remaining notes are on the crystal's structure and ground state.", "At its size, the gap in r²SCAN is typically 20 to 40% too narrow, by our tests, and can be under half the real one."]}, "run_times": {"this_property": ["HSE06 single point with band energies (8 atoms, 96 k-points, bands at 2 k-points): 21 s on 16 vCPUs (AMD EPYC).", "r²SCAN single point with independent-particle optics (8 atoms, 100 k-points, 50-point k-mesh for the optics, 82 bands, k·p interpolation between the k-points): 35 s on 4 vCPUs (AMD EPYC).", "r²SCAN single point with independent-particle optics (8 atoms, 100 k-points, 1 k-point for the optics, 23 empty bands): 16 s on 4 vCPUs (AMD EPYC).", "Together these used 9.0 vCPU-minutes."]}}